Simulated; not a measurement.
{"formula": "CoRu", "space_group": "Pmma", "property": "dilute substitutional solute", "of": {"solute": "Ca"}, "method": {"name": "r²SCAN supercell, relaxed in a fixed cell and corrected for its strain", "program": "dft", "known_error": "In pure non-magnetic metals, plain r²SCAN missed 22 measured heats of solution by 0.13 eV on average and up to 0.5, 32 changes of volume by 0.6 Å³ and up to 3.8, with transition metals' the worst, and 18 bindings with a vacancy by 0.07 eV and up to 0.2, and all three heats at saturation were 0.3 to 0.7 eV too high; no compound was checked; no magnet was checked in this functional."}, "notes": ["One atom of Ca took the place of one of Ru or Co in an antiferromagnetic supercell of 64 atoms that repeats every 9.8 Å, and the atoms were relaxed in the fixed cell. Each of two unlike sites was calculated.", "No site between the atoms was calculated. Each relaxation kept its starting symmetry, so a lower form with less would have been missed. Zero-point motion and the entropy of vibrations are left out.", "The remaining notes are on the crystal's structure and ground state.", "r²SCAN puts the magnetic metals Cr, Fe and Co too low in energy beside many of their compounds, so one that has been made can seem unstable, most of all where that element is among its competing phases.", "r²SCAN can give a metal moments that are too large, or that the real one lacks, and can choose the wrong order."], "structure": {"cell": {"a": 4.134, "b": 2.654, "c": 4.422}, "sites": [["Co", "2e", 0.25, 0, 0.1644], ["Ru", "2f", 0.25, 0.5, 0.6747]], "relaxed_in": "r²SCAN", "starting_structure": "an ordered model of a disordered alloy, made by putting other elements into a structure from the Materials Project or the Crystallography Open Database and relaxing it with the learned potential PET-OMat"}, "values": {"replaces": "Ru", "heat_of_solution_from_its_element_eV": 1.92, "chemical_potential_of_the_replaced_atom_for_that_heat_from_its_element_eV": 0.0, "heat_of_solution_at_saturation_eV": 1.92, "change_of_volume_Å3_per_solute_atom": 9.1}, "ground_state": {"method": "r²SCAN", "program": "dft", "energy_above_hull_meV_per_atom": 183, "magnetic_order": "antiferromagnetic"}, "notes_on_the_results": {"notes": ["Its heat of solution on Ru is 1.92 eV, counted from fcc Ca (space group Fm-3m). That is for the growth of the host that favours the solute most, with a chemical potential, counted from the element at 0 K, of 0.00 eV for Ru, in equilibrium with elemental Co. It would be 2.72 eV on Co, in the growth that favours each. None of the compounds of Ca that were calculated would form first in that growth, so the heat at saturation is the same. The higher that is, the less dissolves. The host lies 183 meV per atom above its competing phases, which set the chemical potentials. Its own atoms' are on average that much higher, and one element's may be several times that, which would shift the heats.", "Relaxing moves the nearest atoms: 8 Co by 0.11 Å outwards on average; 4 Ru by 0.10 Å outwards on average. By the cell's stress and the host's bulk modulus, each atom of Ca would swell the crystal by 9.1 Å³, or 75% of a mean atom's volume. For the fixed cell's strain, 0.05 eV has been taken off its energy there. For so large a misfit, larger cells changed the heats by up to 0.2 eV in our tests. The Ca itself has next to no moment. The cell has a net moment of 1.15 μB."]}, "run_times": {"this_property": ["Choice of a supercell: 3 s on 16 vCPUs (AMD EPYC).", "r²SCAN single point, 3 runs (8 atoms, 1,728 k-points, spin-polarised): 17 to 21 s each on 16 vCPUs (AMD EPYC), summing to 58 s.", "r²SCAN single point, 2 runs (64 atoms, 6×6×6 k-mesh, spin-polarised): 6.6 to 9.0 min each on 32 vCPUs (AMD EPYC).", "r²SCAN relaxation in a fixed cell, 4 runs (64 atoms, 3×3×3 k-mesh, spin-polarised): from 2.8 min (4 steps) to 3.6 min (6 steps) on 16 vCPUs (AMD EPYC), summing to 13 min.", "Together these used 12 vCPU-hours.", "Its runs, timed or not, include those on the perfect crystal, but not any shared ones behind its elements' energies and its competing phases."]}}